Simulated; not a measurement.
{"formula": "Ba3FeSbO7", "space_group": "I4mm", "property": "refractive index and optical absorption", "method": {"name": "r²SCAN+U by independent particles, moved to HSE06's gap, without excitons, local fields, phonons or spin–orbit coupling", "program": "dft", "known_error": "We have no test on magnets, and in our tests on 54 other crystals with direct gaps over 1.2 eV, it missed the refractive index measured below the gap by 3% on average."}, "notes": ["In a magnet one shift for all transitions is crude, and those within an ion's own shell, which colour many such crystals, are missing. If p, d or f levels of Sb form a band edge, spin–orbit coupling mixes them, which can brighten a weak or forbidden transition, though not one that parity forbids, and can shrink the spread between polarisations.", "The onsets share the error of HSE06's gap. In our tests on 44 magnetic insulators of 3d metals, HSE06 missed the measured gap, mostly an edge of absorption, by 0.7 eV on average, and was usually too wide.", "The remaining notes are on the crystal's structure and ground state.", "In our tests on oxides, the gap in r²SCAN with a U missed measured ones by 0.5 eV on average, and was about as often too wide as too narrow.", "r²SCAN+U can choose the wrong magnetic order, or give one to a crystal that really has none."], "caution": "Some of these results are doubtful; see the notes after them.", "values": {"refractive_index_at_long_wavelengths": 2.03, "electronic_permittivity": 4.12, "refractive_index_at_589_nm": 2.09, "refractive_index_at_589_nm_by_polarisation": {"across c": 2.09, "along c": 2.08}, "birefringence_at_long_wavelengths": 0.002, "birefringence_at_589_nm": 0.007, "abbe_number": null, "onset_of_direct_absorption_at_1_per_μm_eV": 3.23, "onset_above_band_gap_eV": 0.77, "onset_of_direct_absorption_at_10_per_μm_eV": 4.18, "direct_absorption_at_589_nm_per_μm": 0, "efficiency_of_an_ideal_solar_cell_0.5_μm_thick_by_direct_absorption_percent": 1.5}, "structure": {"cell": {"a": 4.035, "c": 22.275}, "sites": [["Ba", "2a", 0, 0, 0], ["Ba", "2a", 0, 0, 0.1688], ["Ba", "2a", 0, 0, 0.37], ["Fe", "2a", 0, 0, 0.574], ["Sb", "2a", 0, 0, 0.777], ["O", "2a", 0, 0, 0.486], ["O", "2a", 0, 0, 0.6914], ["O", "2a", 0, 0, 0.8661], ["O", "4b", 0, 0.5, 0.0839], ["O", "4b", 0, 0.5, 0.2811]], "relaxed_in": "r²SCAN+U (U = 2.5 eV on Fe)", "starting_structure": "a calculated one, made by putting other elements into a structure from the Materials Project or the Crystallography Open Database and relaxing it with the learned potential PET-OMat"}, "ground_state": {"method": "r²SCAN+U", "program": "dft", "energy_above_hull_meV_per_atom": 2, "magnetic_order": "antiferromagnetic"}, "notes_on_the_results": {"notes": ["Every transition is moved up by 0.93 eV, which makes the least direct gap 2.90 eV, as in HSE06. The band gap in HSE06 is 2.47 eV, and without phonons nothing is absorbed between the two.", "The transition across r²SCAN+U's least direct gap is forbidden or nearly so: its Kane energy 2|p|²/m is under 0.01 eV. The first transition at that point whose mean Kane energy is 1 eV or more lies 1.51 eV higher.", "Direct absorption that is under 1 per μm, but can still matter in a thick piece, begins at the least direct gap of 2.90 eV.", "Some polarisation reaches 1 per μm at 3.21 eV, and at 3.33 eV all of them do, a spread of 0.12 eV. By axis, it is first reached at 3.21 eV across c and 3.33 eV along c. In between, the strongest absorption falls back to 1.1 per μm, at 3.32 eV.", "Up to 10 eV, the mean ε₂, smoothed, has a peak of 3.2 at 4.9 eV.", "The mean index rises by 0.0491 from 656 to 486 nm, for an Abbe number of 22.2, which doesn't count, since with phonons the crystal would absorb some of that light across its indirect gap.", "Sunlight (AM1.5G) offers 6.6 mA/cm² above the band gap of 2.47 eV, of which a film 500 nm thick on a mirror, with no reflection at its front, absorbs 0.8 by direct transitions. With only the radiative loss of a perfect absorber with that gap, a film's efficiency would be 1.5%. With so indirect a gap a real film also absorbs with a phonon's help, as silicon does, and could be far more efficient."]}, "run_times": {"this_property": ["HSE06 single point with band energies (24 atoms, 20 k-points, bands at 3 k-points, spin-polarised): 60 s on 16 vCPUs (AMD EPYC).", "r²SCAN+U single point with independent-particle optics, 2 runs (24 atoms, 100 k-points, spin-polarised): 1.7 min (1 k-point for the optics, 75 empty bands) and 28 min (116 empty bands) on 16 vCPUs (AMD EPYC).", "Together these used 8.3 vCPU-hours."]}}